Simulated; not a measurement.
{"series": "CH3C(CH3)NCCH3* → CH3C(CH2)NCCH3* + H*, on the clean faces of conductors", "what_changes": "the face", "about": "These values are gathered from the members' own records, and the series may have further members that aren't given here. A pair of members is compared in the methods that have both. The methods disagree on it if two put it in opposite orders, each by more than any stated margin, and it's otherwise too close to tell if one is within that margin. Signs are counted likewise. A percentage is null where the mean size is within the margin. Agreement between methods doesn't show that they're right.", "quantities": [{"quantity": "the reaction's energy, in eV", "methods_and_checks": ["Plane-wave PAW DFT. rev-vdW-DF2 made the structures and vibrations, from starts that learned potentials proposed, and r²SCAN+rVV10, optB88-vdW and RPBE are single points on those structures. optB88-vdW is close kin to rev-vdW-DF2, so their agreement shows little, and RPBE has no dispersion, so it binds large fragments too weakly. A star marks what is adsorbed. Each fragment is alone in its cell on a clean face, where a film that grows is crowded and rough. Energies are electronic, with no zero-point energy unless they say so. Against 9 binding energies of H, O and small molecules on Ru, Rh and Ir, derived from measurements, the mean absolute error was 0.33 eV (29% of the mean size) in rev-vdW-DF2, 0.49 (43%) in r²SCAN+rVV10, 0.33 (29%) in optB88-vdW and 0.29 (25%) in RPBE. In rev-vdW-DF2, all of them were too strong. RPBE's error is mostly that of NH₃ and two alkanes, which it binds too weakly or not at all. In rev-vdW-DF2, 7 differences between them of over 0.2 eV (0.61 on average) were 25% off, and 100% had the right sign. So rev-vdW-DF2 missed our pass mark (0.2 eV and 25%, with differences under 50% off and 85% right in sign). Trends between faces are barely tested. No measured case had a halogen, a precursor or a large ligand, or was on Mo or a compound."], "members": [{"member": "CoSi₂(111)", "rev-vdW-DF2": 0.18, "r²SCAN+rVV10": 0.03, "optB88-vdW": 0.2, "RPBE": 0.05}, {"member": "θ-CuAl₂(001)", "rev-vdW-DF2": 0.13, "r²SCAN+rVV10": 0.24, "optB88-vdW": 0.05, "RPBE": 0.29}, {"member": "θ-CuAl₂(101)", "rev-vdW-DF2": 0.06, "r²SCAN+rVV10": -0.23, "optB88-vdW": 0.11, "RPBE": 0.3}], "agreement": {"margin": 0.05, "all methods but RPBE": {"on_each_member's_sign": {"agree": 0, "disagree": 1, "too_close_to_tell": 2}, "on_each_pair's_order": {"agree": 1, "disagree": 2}}, "all methods": {"on_each_member's_sign": {"agree": 0, "disagree": 1, "too_close_to_tell": 2}, "on_each_pair's_order": {"agree": 0, "disagree": 3}}, "r²SCAN+rVV10 against rev-vdW-DF2": {"on_each_member's_sign": {"agree": 1, "disagree": 1, "too_close_to_tell": 1}, "on_each_pair's_order": {"agree": 2, "disagree": 0, "too_close_to_tell": 1}, "mean_difference": -0.11, "mean_absolute_difference_as_percent_of_the_mean_size": 148.6, "mean_absolute_difference_in_changes_between_members_as_percent_of_their_mean_size": 333.3}, "optB88-vdW against rev-vdW-DF2": {"on_each_member's_sign": {"agree": 2, "disagree": 0, "too_close_to_tell": 1}, "on_each_pair's_order": {"agree": 1, "disagree": 1, "too_close_to_tell": 1}, "mean_difference": -0.00333, "mean_absolute_difference_as_percent_of_the_mean_size": 40.5, "mean_absolute_difference_in_changes_between_members_as_percent_of_their_mean_size": 108.3}, "RPBE against rev-vdW-DF2": {"on_each_member's_sign": {"agree": 2, "disagree": 0, "too_close_to_tell": 1}, "on_each_pair's_order": {"agree": 0, "disagree": 1, "too_close_to_tell": 2}, "mean_difference": 0.09, "mean_absolute_difference_as_percent_of_the_mean_size": 143.2, "mean_absolute_difference_in_changes_between_members_as_percent_of_their_mean_size": 308.3}}}, {"quantity": "the barrier, as the rise from the reactants to the highest of them, the top and the products, in eV", "methods_and_checks": ["Plane-wave PAW DFT. rev-vdW-DF2 made the structures and vibrations, from starts that learned potentials proposed, and r²SCAN+rVV10, optB88-vdW and RPBE are single points on those structures. optB88-vdW is close kin to rev-vdW-DF2, so their agreement shows little, and RPBE has no dispersion, so it binds large fragments too weakly. A star marks what is adsorbed. Each fragment is alone in its cell on a clean face, where a film that grows is crowded and rough. Energies are electronic, with no zero-point energy unless they say so. Against 15 barriers of small molecules on Ru, Rh, Ir and NiAl, derived from measurements (three are those of functionals that match molecular beams, one of them RPBE), the mean absolute error was 0.41 eV (46% of the mean size) in rev-vdW-DF2, 0.50 (55%) in r²SCAN+rVV10, 0.35 (39%) in optB88-vdW and 0.16 (18%) in RPBE. On average rev-vdW-DF2 put the 7 from the gas 0.56 eV (77%) too low, the 5 splittings on the surface 0.29 eV (31%) too low and the 3 recombinations 0.28 eV (22%) too high. In rev-vdW-DF2, 29 differences between them of over 0.2 eV (0.87 on average) were 58% off, and 86% had the right sign. So rev-vdW-DF2 missed our pass mark (0.2 eV and 25%, with differences under 50% off and 85% right in sign). RPBE met it. Trends between faces are barely tested. No measured case had a halogen, a precursor or a large ligand, or was on Mo or a silicide."], "members": [{"member": "CoSi₂(111)", "rev-vdW-DF2": 0.87, "r²SCAN+rVV10": 0.92, "optB88-vdW": 0.93, "RPBE": 1.0}, {"member": "θ-CuAl₂(001)", "rev-vdW-DF2": 1.02, "r²SCAN+rVV10": 1.19, "optB88-vdW": 0.98, "RPBE": 1.14}, {"member": "θ-CuAl₂(101)", "rev-vdW-DF2": 0.89, "r²SCAN+rVV10": 0.82, "optB88-vdW": 0.93, "RPBE": 0.99}], "agreement": {"margin": 0.05, "all methods but RPBE": {"on_each_member's_sign": {"agree": 3, "disagree": 0}, "on_each_pair's_order": {"agree": 0, "disagree": 0, "too_close_to_tell": 3}}, "all methods": {"on_each_member's_sign": {"agree": 3, "disagree": 0}, "on_each_pair's_order": {"agree": 0, "disagree": 0, "too_close_to_tell": 3}}, "r²SCAN+rVV10 against rev-vdW-DF2": {"on_each_member's_sign": {"agree": 3, "disagree": 0}, "on_each_pair's_order": {"agree": 2, "disagree": 0, "too_close_to_tell": 1}, "mean_difference": 0.05, "mean_absolute_difference_as_percent_of_the_mean_size": 10.4, "mean_absolute_difference_in_changes_between_members_as_percent_of_their_mean_size": 160.0}, "optB88-vdW against rev-vdW-DF2": {"on_each_member's_sign": {"agree": 3, "disagree": 0}, "on_each_pair's_order": {"agree": 0, "disagree": 0, "too_close_to_tell": 3}, "mean_difference": 0.02, "mean_absolute_difference_as_percent_of_the_mean_size": 5.0, "mean_absolute_difference_in_changes_between_members_as_percent_of_their_mean_size": 66.7}, "RPBE against rev-vdW-DF2": {"on_each_member's_sign": {"agree": 3, "disagree": 0}, "on_each_pair's_order": {"agree": 2, "disagree": 0, "too_close_to_tell": 1}, "mean_difference": 0.117, "mean_absolute_difference_as_percent_of_the_mean_size": 12.6, "mean_absolute_difference_in_changes_between_members_as_percent_of_their_mean_size": 20.0}}}]}